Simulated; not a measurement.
{"material": "amorphous SiO₂/largely crystalline HfO₂ with an oxide layer of 75% W and 25% Y", "family": "dipole layers between amorphous silica and largely crystalline hafnia", "design": {"dopant": "Y", "codopant": "W", "share": 75}, "added_cations_1e14_per_cm2": {"W": 5.44, "Y": 1.81}, "method": "Learned potentials made this structure. NEP89 quenched the two films, and PET-MAD relaxed them, and then, with every mass set to 25 u, melted the middle of the stack at 5000 K, held it at 3200 K for 4.5 ps, cooled it to 1400 K in 9 ps and then to 100 K, and relaxed it. r²SCAN at 500 eV (PAW, Γ point, dipole correction) then relaxed it for up to 12 steps, towards 0.12 eV/Å. Atoms tagged 0 stayed where the potentials put them, and those tagged 2 moved as one body. The undoped stacks' and crystalline oxides' values were calculated beforehand in the DFT code, with the same PAW files. A threshold shift is the vacuum step of a blank, which is the same stack with a layer of HfO₂, less this stack's.", "check_against_measurements": "This method missed its check: for six elements, differences between mean shifts were 0.32 V off, where 0.25 was allowed and predicting no change gives 0.44. That supports a large change's direction, and not its size. The other quantities are unchecked. No measured shift was compared for W. Measured with Y alone, in other stacks: −0.14 V for 0.1 nm of its oxide, and −0.22 V for 0.7 nm (Zheng et al., IEEE Transactions on Electron Devices, 2022).", "limits": "There is no silicon channel, gate metal or fixed charge, and the layer was put at the interface by hand. The potentials have no explicit long-range electrostatics. PET-MAD's energies favour large dipoles more than r²SCAN's do, so it probably exaggerates differences between layers. The slab's free faces can set its gap. The melt's height is fixed by an assumed volume for each oxide, which the added thickness mostly repeats.", "note": "This is one small glass. Its step scatters from glass to glass by 0.6 to 1.2 V, depending on the layer, so only the mean of many is a prediction. A state's shares are as the DFT code divides it among the atoms, and another division would give other shares.", "zero_of_the_shifts": "The blank only adds HfO₂ to HfO₂, which should shift nothing, yet its vacuum step lies 0.26 ± 0.05 V from that of the stack with no layer, for an unknown cause. So the zero of these shifts is unsure by about that much, and those from the blank were mostly more negative than the measured ones. This layer's mean shift is negative from the blank and positive from the stack with no layer, so the calculation doesn't show which way it moves a threshold.", "threshold_shift_of_all_cells_V": {"mean": -0.235, "standard_error": 0.076, "cells": 127, "mean_from_the_stack_with_no_layer": 0.027}, "r2SCAN": {"vacuum_step_hafnia_less_silica_eV": -1.173, "slab_gap_eV": 3.439, "highest_filled_state_shares": {"Si": 0.02, "O": 0.95, "Hf": 0.02, "W": 0.01, "Y": 0.0}, "lowest_empty_state_shares": {"Si": 0.01, "O": 0.39, "Hf": 0.03, "W": 0.57, "Y": 0.01}, "threshold_shift_V": -0.61, "largest_force_left_eV_per_angstrom": 0.108, "dopants": {"W": {"effective_coordination_number": 4.0, "oxygen_bond_angstrom": 1.798, "share_of_its_oxygens_on_Si": 0.28, "share_of_its_oxygens_on_Hf": 0.36}, "Y": {"effective_coordination_number": 5.75, "oxygen_bond_angstrom": 2.273, "share_of_its_oxygens_on_Si": 0.25, "share_of_its_oxygens_on_Hf": 0.33}}, "Si_O_Si_bridges": 42, "oxygens_on_one_Si": 12, "O_O_bonds": 0}, "structure_from_the_learned_potentials": {"cell_angstrom": [10.5, 10.5, 31.0], "elements": "Si Si Si O O Si O Si O O O O O Si O Si O Si O O O Si O O Si O O O O O Si Si Si O Si Si O Si O O O O Si O Si O O O O O Si Si O O O Si Si O O O Si O O Si O O O O O O O O O O Hf O Hf Hf Hf O O Hf O O O O O O Hf Hf O Hf Hf O O Hf Hf O O Hf Hf Hf O O O Hf O Hf O Hf Hf O O O O O Hf O O Hf O O O O O O O O O O Hf O O O O O Hf O O Hf O O O Hf O W O O O O Y O O O O O O O Y O O W O O O W W O W O O W O", "tags": "01111111100001010101110111110010001100111110011111000000000100001001011121112222112112211221212212122121211122121112112211112121121122212122222111111111111111111111111111111", "positions_angstrom": [[6.223, 4.49, 6.834], [5.404, 4.363, 9.659], [9.007, 2.214, 11.107], [7.796, 3.689, 14.816], [2.455, 6.328, 16.691], [0.452, 1.022, 13.036], [2.154, 5.171, 11.452], [7.468, 2.472, 13.736], [1.105, 4.969, 9.207], [4.187, 0.811, 6.183], [7.568, 8.087, 6.285], [6.368, 3.982, 8.362], [7.666, 4.291, 6.086], [2.504, 5.4, 9.829], [9.73, 7.758, 7.766], [4.867, 3.397, 12.467], [4.166, 2.169, 8.377], [7.557, 8.903, 12.07], [9.373, 4.705, 8.02], [9.94, 1.073, 11.768], [3.071, 9.183, 20.648], [3.405, 0.906, 12.098], [4.89, 8.663, 6.638], [5.907, 2.591, 13.433], [4.025, 8.65, 12.202], [5.928, 5.775, 10.207], [4.981, 8.167, 10.98], [7.05, 10.144, 11.13], [3.679, 10.112, 8.477], [10.27, 10.38, 7.494], [7.469, 0.135, 9.638], [9.988, 9.17, 8.507], [6.169, 7.696, 7.094], [6.127, 0.39, 8.659], [6.164, 7.338, 10.23], [1.013, 2.941, 15.23], [9.416, 6.224, 5.736], [9.2, 7.764, 6.231], [9.836, 3.438, 10.436], [1.162, 1.534, 16.118], [2.448, 6.556, 19.568], [6.534, 0.969, 19.76], [1.672, 8.117, 10.243], [8.571, 9.499, 9.185], [10.389, 3.931, 9.033], [3.813, 4.653, 9.308], [8.178, 1.576, 9.864], [5.462, 3.336, 10.906], [2.541, 8.642, 11.499], [3.58, 2.409, 12.588], [9.216, 4.729, 6.39], [3.746, 9.859, 6.857], [6.428, 7.874, 8.717], [5.076, 3.48, 6.228], [2.205, 9.547, 6.316], [0.645, 10.102, 6.16], [0.906, 2.618, 6.491], [0.977, 9.071, 9.128], [0.717, 1.18, 5.688], [4.05, 0.874, 10.615], [3.995, 2.358, 6.757], [5.842, 6.102, 6.796], [2.51, 2.918, 6.365], [4.596, 0.791, 9.14], [4.204, 10.163, 12.757], [0.59, 2.769, 8.111], [10.373, 3.712, 5.814], [7.462, 7.571, 11.175], [10.183, 8.895, 5.465], [10.303, 3.813, 16.032], [1.837, 0.619, 12.332], [2.606, 6.994, 9.529], [9.778, 4.669, 23.713], [7.077, 9.284, 18.384], [7.759, 4.707, 20.044], [7.355, 5.863, 16.87], [1.029, 0.534, 24.006], [6.278, 8.442, 25.102], [2.774, 3.196, 25.105], [6.278, 9.916, 23.713], [7.146, 6.639, 19.494], [9.765, 1.781, 21.446], [6.277, 1.944, 23.52], [1.212, 9.877, 18.002], [0.773, 8.437, 21.218], [4.526, 1.899, 25.478], [1.027, 1.904, 25.478], [1.132, 4.227, 18.31], [6.407, 2.122, 21.342], [9.777, 3.198, 25.105], [2.779, 9.919, 23.719], [8.039, 7.69, 17.851], [6.274, 3.195, 25.104], [9.882, 5.505, 19.838], [1.027, 7.152, 25.478], [9.78, 8.447, 25.107], [2.739, 2.073, 21.356], [2.778, 1.946, 23.519], [2.656, 1.004, 19.681], [4.527, 0.532, 24.004], [4.525, 5.781, 23.998], [7.895, 9.848, 20.148], [6.28, 7.193, 23.516], [3.141, 3.866, 20.743], [8.023, 1.9, 25.476], [2.696, 7.452, 21.442], [4.074, 8.502, 18.213], [1.223, 10.052, 20.047], [8.028, 7.149, 25.471], [1.026, 5.786, 24.002], [6.373, 7.282, 21.37], [1.023, 4.346, 25.531], [4.562, 1.19, 21.746], [9.766, 0.408, 19.968], [1.101, 5.999, 21.848], [4.526, 4.34, 25.526], [8.542, 9.724, 14.586], [1.109, 0.679, 21.869], [9.783, 1.948, 23.521], [2.778, 8.445, 25.105], [8.366, 3.137, 21.176], [2.059, 9.245, 15.505], [5.908, 9.06, 20.768], [7.978, 0.7, 21.91], [8.025, 4.342, 25.527], [6.059, 3.85, 20.474], [9.78, 9.919, 23.718], [4.75, 5.621, 18.337], [7.994, 5.863, 21.822], [6.276, 4.666, 23.713], [9.691, 7.189, 21.131], [7.343, 8.433, 15.801], [4.529, 7.147, 25.471], [2.776, 7.196, 23.518], [9.788, 7.198, 23.519], [4.834, 7.107, 16.057], [8.026, 5.781, 24.0], [9.298, 8.278, 19.347], [2.774, 4.668, 23.716], [8.027, 0.531, 24.005], [4.529, 9.589, 25.53], [8.026, 9.591, 25.53], [1.03, 9.594, 25.535], [1.448, 4.737, 20.265], [9.692, 9.335, 16.292], [0.774, 6.076, 12.316], [9.88, 5.191, 12.712], [0.011, 0.005, 14.242], [8.599, 3.877, 18.29], [8.995, 9.001, 12.779], [3.418, 5.616, 14.7], [8.166, 8.428, 21.62], [4.484, 4.838, 12.965], [4.957, 9.795, 15.606], [2.266, 3.859, 15.095], [4.265, 7.771, 13.558], [5.132, 4.429, 15.732], [4.507, 6.531, 21.775], [4.662, 10.218, 19.453], [0.402, 7.37, 11.035], [8.168, 2.82, 12.324], [0.857, 10.175, 16.255], [0.452, 2.474, 13.771], [6.61, 6.334, 14.199], [1.486, 6.634, 13.804], [10.049, 4.702, 17.614], [6.714, 5.076, 15.406], [9.831, 6.412, 17.252], [5.582, 8.352, 14.989], [0.741, 3.066, 21.065], [6.658, 9.058, 13.442], [3.548, 6.794, 18.009], [7.897, 1.069, 14.395]]}, "structure_after_r2SCAN": {"cell_angstrom": [10.5, 10.5, 31.0], "elements": "Si Si Si O O Si O Si O O O O O Si O Si O Si O O O Si O O Si O O O O O Si Si Si O Si Si O Si O O O O Si O Si O O O O O Si Si O O O Si Si O O O Si O O Si O O O O O O O O O O Hf O Hf Hf Hf O O Hf O O O O O O Hf Hf O Hf Hf O O Hf Hf O O Hf Hf Hf O O O Hf O Hf O Hf Hf O O O O O Hf O O Hf O O O O O O O O O O Hf O O O O O Hf O O Hf O O O Hf O W O O O O Y O O O O O O O Y O O W O O O W W O W O O W O", "tags": "01111111100001010101110111110010001100111110011111000000000100001001011121112222112112211221212212122121211122121112112211112121121122212122222111111111111111111111111111111", "positions_angstrom": [[6.223, 4.49, 6.834], [5.444, 4.395, 9.678], [9.017, 2.256, 11.068], [8.006, 3.823, 14.726], [2.831, 6.484, 16.685], [0.562, 1.183, 12.962], [2.178, 5.142, 11.445], [7.56, 2.586, 13.726], [1.132, 4.955, 9.179], [4.187, 0.811, 6.183], [7.568, 8.087, 6.285], [6.368, 3.982, 8.362], [7.666, 4.291, 6.086], [2.515, 5.399, 9.827], [9.73, 7.758, 7.766], [4.971, 3.465, 12.485], [4.166, 2.169, 8.377], [7.681, 8.986, 12.015], [9.373, 4.705, 8.02], [9.983, 1.163, 11.754], [3.597, 9.509, 20.53], [3.484, 0.986, 12.092], [4.89, 8.663, 6.638], [5.985, 2.688, 13.502], [4.084, 8.715, 12.202], [5.985, 5.803, 10.224], [5.037, 8.223, 10.982], [7.122, 10.227, 11.111], [3.679, 10.112, 8.477], [10.27, 10.38, 7.494], [7.493, 0.177, 9.601], [9.988, 9.17, 8.507], [6.169, 7.696, 7.094], [6.127, 0.39, 8.659], [6.21, 7.37, 10.244], [1.251, 3.111, 15.111], [9.416, 6.224, 5.736], [9.2, 7.764, 6.231], [9.849, 3.497, 10.45], [1.39, 1.702, 15.986], [2.942, 6.865, 19.464], [7.067, 1.304, 19.617], [1.704, 8.138, 10.254], [8.571, 9.499, 9.185], [10.389, 3.931, 9.033], [3.852, 4.678, 9.327], [8.24, 1.608, 9.795], [5.536, 3.36, 10.915], [2.6, 8.677, 11.494], [3.684, 2.475, 12.6], [9.216, 4.729, 6.39], [3.746, 9.859, 6.857], [6.428, 7.874, 8.717], [5.076, 3.48, 6.228], [2.205, 9.547, 6.316], [0.645, 10.102, 6.16], [0.906, 2.618, 6.491], [0.977, 9.071, 9.128], [0.717, 1.18, 5.688], [4.131, 0.905, 10.624], [3.995, 2.358, 6.757], [5.842, 6.102, 6.796], [2.51, 2.918, 6.365], [4.596, 0.791, 9.14], [4.237, 10.229, 12.768], [0.59, 2.769, 8.111], [10.373, 3.712, 5.814], [7.527, 7.638, 11.154], [10.183, 8.895, 5.465], [10.622, 4.048, 15.925], [1.905, 0.733, 12.217], [2.616, 6.998, 9.539], [10.318, 5.029, 23.576], [7.542, 9.594, 18.266], [8.244, 5.033, 19.934], [7.777, 6.121, 16.738], [1.568, 0.894, 23.869], [6.817, 8.803, 24.966], [3.313, 3.556, 24.968], [6.817, 10.276, 23.577], [7.637, 6.967, 19.372], [10.294, 2.114, 21.313], [6.817, 2.304, 23.384], [1.566, 10.125, 17.874], [1.29, 8.765, 21.072], [5.065, 2.259, 25.341], [1.567, 2.264, 25.341], [1.557, 4.46, 18.188], [6.94, 2.442, 21.205], [10.317, 3.558, 24.969], [3.318, 10.279, 23.583], [8.496, 7.998, 17.713], [6.814, 3.555, 24.968], [10.382, 5.827, 19.69], [1.567, 7.512, 25.342], [10.32, 8.807, 24.97], [3.265, 2.409, 21.206], [3.318, 2.307, 23.383], [3.174, 1.318, 19.537], [5.067, 0.892, 23.868], [5.065, 6.141, 23.862], [8.429, 10.176, 20.004], [6.82, 7.553, 23.379], [3.648, 4.193, 20.56], [8.563, 2.26, 25.34], [3.219, 7.774, 21.304], [4.512, 8.782, 18.123], [1.753, 10.378, 19.924], [8.568, 7.51, 25.335], [1.566, 6.146, 23.866], [6.897, 7.632, 21.244], [1.563, 4.706, 25.395], [5.089, 1.531, 21.606], [10.297, 0.742, 19.836], [1.619, 6.325, 21.709], [5.066, 4.701, 25.39], [8.751, 9.877, 14.515], [1.64, 1.009, 21.731], [10.323, 2.309, 23.385], [3.318, 8.805, 24.968], [8.891, 3.461, 21.03], [2.268, 9.42, 15.357], [6.444, 9.406, 20.654], [8.514, 1.026, 21.774], [8.565, 4.702, 25.391], [6.559, 4.184, 20.383], [10.32, 10.279, 23.582], [5.242, 5.915, 18.296], [8.525, 6.206, 21.69], [6.816, 5.026, 23.576], [10.213, 7.518, 20.978], [7.556, 8.646, 15.717], [5.068, 7.508, 25.335], [3.316, 7.556, 23.382], [10.328, 7.558, 23.382], [5.121, 7.304, 16.034], [8.566, 6.141, 23.864], [9.777, 8.592, 19.197], [3.314, 5.029, 23.58], [8.567, 0.891, 23.868], [5.069, 9.949, 25.393], [8.566, 9.951, 25.394], [1.569, 9.955, 25.398], [1.946, 5.055, 20.114], [9.922, 9.486, 16.243], [0.878, 6.108, 12.36], [9.979, 5.274, 12.843], [0.166, 0.17, 14.181], [9.036, 4.169, 18.202], [9.127, 9.09, 12.71], [3.67, 5.763, 14.684], [8.702, 8.765, 21.483], [4.632, 4.936, 12.918], [5.171, 9.995, 15.538], [2.538, 3.977, 14.956], [4.416, 7.874, 13.565], [5.45, 4.67, 15.734], [5.038, 6.871, 21.649], [5.201, 10.524, 19.307], [0.458, 7.381, 11.071], [8.154, 2.872, 12.254], [1.097, 10.348, 16.154], [0.629, 2.643, 13.67], [6.843, 6.51, 14.122], [1.684, 6.705, 13.785], [10.481, 4.983, 17.507], [7.034, 5.282, 15.349], [10.271, 6.69, 17.118], [5.793, 8.55, 14.92], [1.27, 3.408, 20.981], [6.785, 9.211, 13.371], [4.035, 7.056, 17.881], [8.036, 1.192, 14.372]]}, "run_times": ["melt and quench of 2 cells with the learned potential PET-MAD, 64 runs (173 atoms): 2,105 to 6,368 s each on 4 vCPUs (AMD EPYC, Intel Xeon).", "r²SCAN relaxation, 128 runs (173 atoms): 142 to 796 s each on 16 vCPUs (AMD EPYC, Intel Xeon).", "HSE06 single point, 4 runs (173 atoms): 520 to 941 s each on 16 vCPUs (AMD EPYC, Intel Xeon)."]}